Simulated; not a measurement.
{"series": "Ions by the loss of AsH3 from AlMeₙ(AsH3), in the gas", "what_changes": "the number of Me ligands, n", "about": "These values are gathered from the members' own records, and the series may have further members that aren't given here. A pair of members is compared in the methods that have both. The methods disagree on it if two put it in opposite orders, each by more than any stated margin, and it's otherwise too close to tell if one is within that margin. Signs are counted likewise. A percentage is null where the mean size is within the margin. Agreement between methods doesn't show that they're right.", "quantities": [{"quantity": "the threshold at 0 K of dissociative ionisation, in eV", "methods_and_checks": ["A threshold is the least energy that an electron has to bring for the parts at rest, with no barrier or resonance calculated, and a negative one means that the step gives out energy. Single points in PySCF, in a triple-zeta basis with diffuse functions (quadruple zeta for CCSD(T)), on ωB97X-D3(BJ) structures, with a shared spin–orbit shift and, unless the value is vertical, zero-point energy. A member may never have been made. Each ion has the lowest form that any start reached. Other isomers weren't searched for, and may lie lower. The check that follows covers only the members that are marked as within it. On 16 measured thresholds of dissociative ionisation (of halomethanes, three hydrides and three carbonyls), ωB97M-V is off by a mean of 0.25 eV (2.1%), which passes the limit of 3% that was set beforehand, as do its trends."], "members": [{"member": "e⁻ + Al(AsH3) → Al⁺ + AsH3 + 2 e⁻", "ωB97M-V": 5.81, "PBE0-D3(BJ)": 6.43, "r²SCAN-D4": 6.49, "B2GP-PLYP-D3(BJ)": 6.12, "CCSD(T)": 6.14}, {"member": "e⁻ + AlMe(AsH3) → AlMe⁺ + AsH3 + 2 e⁻", "ωB97M-V": 7.8, "PBE0-D3(BJ)": 7.79, "r²SCAN-D4": 7.66, "B2GP-PLYP-D3(BJ)": 7.79, "CCSD(T)": 7.9}, {"member": "e⁻ + AlMe2(AsH3) → AlMe2⁺ + AsH3 + 2 e⁻", "ωB97M-V": 6.22, "PBE0-D3(BJ)": 6.57, "r²SCAN-D4": 6.63, "B2GP-PLYP-D3(BJ)": 6.41, "CCSD(T)": 6.45}, {"member": "e⁻ + AlMe3(AsH3) → AlMe3⁺ + AsH3 + 2 e⁻", "ωB97M-V": 9.19, "PBE0-D3(BJ)": 9.13, "r²SCAN-D4": 9.0, "B2GP-PLYP-D3(BJ)": 9.22, "CCSD(T)": 9.28}], "agreement": {"margin": 0.05, "all methods": {"on_each_member's_sign": {"agree": 4, "disagree": 0}, "on_each_pair's_order": {"agree": 6, "disagree": 0}}, "PBE0-D3(BJ) against ωB97M-V": {"on_each_member's_sign": {"agree": 4, "disagree": 0}, "on_each_pair's_order": {"agree": 6, "disagree": 0}, "mean_difference": 0.225, "mean_absolute_difference_as_percent_of_the_mean_size": 3.6, "mean_absolute_difference_in_changes_between_members_as_percent_of_their_mean_size": 20.5}, "r²SCAN-D4 against ωB97M-V": {"on_each_member's_sign": {"agree": 4, "disagree": 0}, "on_each_pair's_order": {"agree": 6, "disagree": 0}, "mean_difference": 0.19, "mean_absolute_difference_as_percent_of_the_mean_size": 4.9, "mean_absolute_difference_in_changes_between_members_as_percent_of_their_mean_size": 27.0}, "B2GP-PLYP-D3(BJ) against ωB97M-V": {"on_each_member's_sign": {"agree": 4, "disagree": 0}, "on_each_pair's_order": {"agree": 6, "disagree": 0}, "mean_difference": 0.13, "mean_absolute_difference_as_percent_of_the_mean_size": 1.9, "mean_absolute_difference_in_changes_between_members_as_percent_of_their_mean_size": 9.6}, "CCSD(T) against ωB97M-V": {"on_each_member's_sign": {"agree": 4, "disagree": 0}, "on_each_pair's_order": {"agree": 6, "disagree": 0}, "mean_difference": 0.188, "mean_absolute_difference_as_percent_of_the_mean_size": 2.6, "mean_absolute_difference_in_changes_between_members_as_percent_of_their_mean_size": 7.3}}}, {"quantity": "the threshold at 0 K of dissociative attachment, with the electron on what remains, in eV", "methods_and_checks": ["A threshold is the least energy that an electron has to bring for the parts at rest, with no barrier or resonance calculated, and a negative one means that the step gives out energy. Single points in PySCF, in a triple-zeta basis with diffuse functions (quadruple zeta for CCSD(T)), on ωB97X-D3(BJ) structures, with a shared spin–orbit shift and, unless the value is vertical, zero-point energy. A member may never have been made. Each ion has the lowest form that any start reached. Other isomers weren't searched for, and may lie lower. Thresholds of attachment aren't checked against measurements."], "members": [{"member": "e⁻ + Al(AsH3) → Al⁻ + AsH3", "ωB97M-V": -0.17, "PBE0-D3(BJ)": -0.16, "r²SCAN-D4": -0.26, "B2GP-PLYP-D3(BJ)": -0.06, "CCSD(T)": -0.26}, {"member": "e⁻ + AlMe2(AsH3) → AlMe2⁻ + AsH3", "ωB97M-V": -0.7, "PBE0-D3(BJ)": -0.4, "r²SCAN-D4": -0.35, "B2GP-PLYP-D3(BJ)": -0.49, "CCSD(T)": -0.7}, {"member": "e⁻ + AlMe3(AsH3) → AlMe3⁻ + AsH3", "ωB97M-V": 0.49, "PBE0-D3(BJ)": 0.38, "r²SCAN-D4": 0.28, "B2GP-PLYP-D3(BJ)": 0.49, "CCSD(T)": 0.34}], "agreement": {"margin": 0.05, "all methods": {"on_each_member's_sign": {"agree": 3, "disagree": 0}, "on_each_pair's_order": {"agree": 3, "disagree": 0}}, "PBE0-D3(BJ) against ωB97M-V": {"on_each_member's_sign": {"agree": 3, "disagree": 0}, "on_each_pair's_order": {"agree": 3, "disagree": 0}, "mean_difference": 0.0667, "mean_absolute_difference_as_percent_of_the_mean_size": 30.9, "mean_absolute_difference_in_changes_between_members_as_percent_of_their_mean_size": 34.5}, "r²SCAN-D4 against ωB97M-V": {"on_each_member's_sign": {"agree": 3, "disagree": 0}, "on_each_pair's_order": {"agree": 3, "disagree": 0}, "mean_difference": 0.0167, "mean_absolute_difference_as_percent_of_the_mean_size": 47.8, "mean_absolute_difference_in_changes_between_members_as_percent_of_their_mean_size": 47.1}, "B2GP-PLYP-D3(BJ) against ωB97M-V": {"on_each_member's_sign": {"agree": 3, "disagree": 0}, "on_each_pair's_order": {"agree": 3, "disagree": 0}, "mean_difference": 0.107, "mean_absolute_difference_as_percent_of_the_mean_size": 23.5, "mean_absolute_difference_in_changes_between_members_as_percent_of_their_mean_size": 17.6}, "CCSD(T) against ωB97M-V": {"on_each_member's_sign": {"agree": 3, "disagree": 0}, "on_each_pair's_order": {"agree": 3, "disagree": 0}, "mean_difference": -0.08, "mean_absolute_difference_as_percent_of_the_mean_size": 17.6, "mean_absolute_difference_in_changes_between_members_as_percent_of_their_mean_size": 12.6}}}]}